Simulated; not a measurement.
{"formula": "B4C", "space_group": "Cm", "property": "electronic permittivity and Born charges", "method": {"name": "HSE06 perturbation theory, with the ions held, on the structure from r²SCAN", "program": "dft", "known_error": "In our tests of HSE06 on 19 crystals without moments, the electronic permittivity was typically 2% from the measured one, and at worst 35% too low."}, "notes": ["The indices and the reflectance, at normal incidence, hold well below the gap and above the vibrations, and the polarisability is by Clausius and Mossotti's relation. A single permittivity is a mean over directions, and the single index and the reflectance follow from the mean electronic permittivity. The principal indices are listed lowest first, and the birefringence is their spread.", "Tensors have x along a and y in the plane of a and b, and a Born tensor is that of the atom at its site's listed position, with a row for each direction of the field. An element's sites are numbered in the structure's order.", "The structure's stability wasn't tested in HSE06.", "The remaining notes are on the crystal's structure and ground state.", "The gap in r²SCAN is typically 20 to 30% too narrow, by our tests."], "values": {"electronic_permittivity": 6.5, "refractive_index": 2.55, "principal_refractive_indices": [2.528, 2.559, 2.564], "birefringence": 0.036, "reflectance_below_the_gap": 0.191, "electronic_polarisability_Å3_per_formula_unit": 5.58, "electronic_permittivity_tensor": [[6.55, 0, -0.06], [0, 6.55, 0], [-0.06, 0, 6.41]], "born_charges_e": [{"site": "B1", "mean": 0.48, "tensor": [[0.55, 0, 0.7], [0, -0.11, 0], [0.43, 0, 1.01]]}, {"site": "B2", "mean": 0.33, "tensor": [[0.24, 0, -0.31], [0, -0.05, 0], [-0.4, 0, 0.82]]}, {"site": "B3", "mean": 0.22, "tensor": [[0.28, 0, 0.73], [0, -0.29, 0], [0.48, 0, 0.67]]}, {"site": "B4", "mean": 2.4, "tensor": [[3.05, 0, -0.8], [0, 1.97, 0], [-0.69, 0, 2.18]]}, {"site": "B5", "mean": -0.2, "tensor": [[0.02, -0.26, -0.07], [-0.25, -0.22, -0.05], [0.04, -0.12, -0.4]]}, {"site": "B6", "mean": 0.46, "tensor": [[-0.04, -0.01, -0.13], [-0.19, 1.01, -0.58], [0.02, -0.57, 0.41]]}, {"site": "B7", "mean": 0.14, "tensor": [[-0.31, 0.03, -0.05], [0.28, 0.68, 0.5], [0.09, 0.56, 0.07]]}, {"site": "B8", "mean": 0.07, "tensor": [[0.29, 0.31, -0.11], [0.3, 0.03, 0.07], [-0.01, 0.14, -0.12]]}, {"site": "C1", "mean": -0.7, "tensor": [[-0.65, 0, 0.28], [0, -0.65, 0], [0.14, 0, -0.8]]}, {"site": "C2", "mean": -1.86, "tensor": [[-1.75, 0, 0.08], [0, -1.91, 0], [-0.01, 0, -1.91]]}, {"site": "C3", "mean": -1.84, "tensor": [[-1.64, 0, 0.05], [0, -1.96, 0], [-0.22, 0, -1.91]]}]}, "measured": ["Measured on B4C (trigonal, R-3m): refractive index 3.231 (at 589 nm).", "Measured on B4C (R-3m): refractive index 3.19 (at 18500 nm)."], "structure": {"cell": {"a": 8.753, "b": 5.594, "c": 5.045, "beta": 118.8}, "sites": [["B", "2a", 0, 0, 0], ["B", "2a", 0.1852, 0, 0.6568], ["B", "2a", 0.3834, 0, 0.6312], ["B", "2a", 0.6939, 0, 0.8083], ["B", "4b", 0.0249, 0.1625, 0.324], ["B", "4b", 0.1327, 0.2568, 0.1185], ["B", "4b", 0.2509, 0.2543, 0.5141], ["B", "4b", 0.3566, 0.161, 0.304], ["C", "2a", 0.1965, 0, 0.9944], ["C", "2a", 0.5729, 0, 0.9232], ["C", "2a", 0.8177, 0, 0.701]], "relaxed_in": "r²SCAN", "starting_structure": "a calculated one from the Alexandria database"}, "ground_state": {"method": "r²SCAN", "program": "dft", "energy_above_hull_meV_per_atom": 0, "magnetic_order": "none"}, "run_times": {"this_property": ["HSE06 single point (15 atoms, 24 k-points): 6 s on 16 vCPUs (AMD EPYC).", "HSE06 DFPT permittivity and Born charges with their ground state (15 atoms, 24 k-points): 71 s on 16 vCPUs (AMD EPYC).", "HSE06 DFPT permittivity and Born charges with their ground state (15 atoms, 105 k-points, 288-point k-mesh for the field's response in a reduced basis, 3×3×3 k-mesh for the exact exchange in that response): 14 min on 32 vCPUs (AMD EPYC).", "Together these used 7.7 vCPU-hours."]}}